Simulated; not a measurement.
{"formula": "LaCeH2I4", "space_group": "P-6m2", "property": "relaxed structure and formation energy", "method": {"name": "r²SCAN+rVV10", "program": "dft", "known_error": "On layered crystals in our tests, it missed measured formation enthalpies by 0.08 eV per atom and volumes by 1.9% on average. Its competing phases and elements may have used any of our builds. Put on one zero, their energies agreed within 0.13 meV per atom in nine of ten, but about one magnetic run in fifty ended in another state."}, "notes": ["A learned potential took the relaxation's first steps, and DFT finished it. No distortion of lower symmetry was looked for, except any that an order of spins or orbitals brings, so the crystal may be unstable against one.", "The hull is built from a list of measured and predicted phases of these elements, in the same method. Most of those were relaxed by a learned potential and then loosely by DFT, which in a few left the potential's cell as it was.", "The formation energy leaves out zero-point energy, which matters with so much hydrogen.", "A label such as H1 counts that element's sites, in the structure's order.", "Our list of phases has no other structure of this formula, so none was compared.", "r²SCAN leaves the 4f electron of trivalent Ce at the Fermi level, which can make an insulator a metal. A partly filled 4f shell has several states in r²SCAN, and a calculation can end in one that is up to 0.1 eV per atom above the lowest.", "r²SCAN+rVV10 can choose the wrong magnetic order, or give one to a crystal that really has none.", "The moment on Ce is the spin alone, without the orbital moment, which opposes the spin and is usually larger."], "caution": "Some of these results are doubtful; see the notes after them.", "structure": {"cell": {"a": 4.19, "c": 15.526}, "sites": [["La", "1a", 0, 0, 0], ["Ce", "1b", 0, 0, 0.5], ["H", "1c", "1/3", "2/3", 0], ["H", "1f", "2/3", "1/3", 0.5], ["I", "2h", "1/3", "2/3", 0.3611], ["I", "2i", "2/3", "1/3", 0.1411]], "relaxed_in": "r²SCAN+rVV10", "before_relaxation": {"source": "a calculated one from the Open Quantum Materials Database", "space_group": "P-6m2", "cell": {"a": 4.22, "c": 16.232}, "sites": [["La", "1a", 0, 0, 0], ["Ce", "1b", 0, 0, 0.5], ["H", "1c", "1/3", "2/3", 0], ["H", "1f", "2/3", "1/3", 0.5], ["I", "2h", "1/3", "2/3", 0.3654], ["I", "2i", "2/3", "1/3", 0.1345]]}}, "values": {"formation_energy_eV_per_atom": -1.463, "energy_above_hull_meV_per_atom": 4, "cohesive_energy_eV_per_atom": 3.85, "band_gap_eV": 0.82, "gap_is_direct": false, "least_direct_gap_eV": 0.9, "density_g_per_cm3": 5.55, "volume_Å3_per_atom": 29.51, "magnetic_order": "ferromagnetic", "kind_of_order_is_decided_in_this_method": false, "net_moment_μB_per_formula_unit": 1.0, "dimensions_of_bonding": 2, "is_polar": false, "nearest_neighbours_Å": {"Ce–H": 2.42, "La–H": 2.42, "Ce–I": 3.24, "La–I": 3.26}, "neighbours": {"La": "3 H at 2.42 Å and 6 I at 3.26 Å [LaH₃I₆ tricapped trigonal prism]", "Ce": "3 H at 2.42 Å and 6 I at 3.24 Å", "H1": "3 La at 2.42 Å", "H2": "3 Ce at 2.42 Å", "I1": "3 Ce at 3.24 Å", "I2": "3 La at 3.26 Å"}, "lowest_mixture_of_other_formulas": [{"formula": "CeHI2", "space_group": "P6_3/mmc", "share_of_atoms": 0.5, "formation_energy_eV_per_atom": -1.418, "structure_is_from": "OQMD"}, {"formula": "LaHI2", "space_group": "P6_3/mmc", "share_of_atoms": 0.5, "formation_energy_eV_per_atom": -1.515, "structure_is_by_analogy": true}], "energy_above_that_mixture_meV_per_atom": 4}, "notes_on_the_results": {"notes": ["Opposed spins lay about as low or lower in the rougher runs, and that order may not have been relaxed in the structure by which parallel spins then gained, so the kind of order isn't decided.", "Through its 3 H and 6 I, La shares faces with 6 La. Through its 3 H and 6 I, Ce shares faces with 6 Ce.", "The strongest bonds, judged by their lengths, form layers, and the shortest contact between those is I–I at 4.19 Å.", "The formation energy is relative to double hcp La, fcc Ce, H₂ molecules and solid I₂.", "A distortion to a lower symmetry shifts atoms by up to 0.01 Å, which is averaged out in the structure that is given.", "The band gap is indirect, from A to a point near k = (0.18, 0.17, 0.06). Both edges of the gap belong to the majority spin. The least direct gap within one spin lies at a point near k = (0.05, 0.05, 0). The calculation leaves out spin–orbit coupling, which may narrow its gap. In our tests on 207 iodides, it took 0.2 eV off the gap in the median, and up to 0.5. Here k is in the reciprocal axes of the conventional cell.", "Its bands and formation energy have no values with spin–orbit coupling, since the further runs for that didn't find the crystal's magnetic state again. In r²SCAN+rVV10 their gaps are 0.76 eV with it and 0.85 eV without it, on their own k-mesh.", "Beside the open 4f shell of trivalent Ce, the gap in r²SCAN+rVV10 usually opens at the 4f levels, and one of this size was typically a third of HSE06's in our tests."]}, "run_times": {"relaxation_and_ground_state": ["The learned potential PET-MAD, first guess at the structure, which DFT may not use (8 atoms): 17 s on 4 vCPUs (AMD EPYC).", "r²SCAN+rVV10 single point, 5 runs (spin-polarised): from 83 s (8 atoms, 72 k-points) to 7.7 min (8 atoms, 168 k-points) on 4 vCPUs (Intel Xeon), summing to 15 min.", "r²SCAN+rVV10 single point, 5 runs (spin-polarised): from 50 s (16 atoms, 48 k-points, light settings) to 3.0 min (32 atoms, 24 k-points, light settings) on 16 vCPUs (AMD EPYC), summing to 7.3 min.", "r²SCAN+rVV10 relaxation, 5 runs (spin-polarised): from 93 s (8 atoms, 98 k-points, 6 steps) to 3.8 min (8 atoms, 576 k-points, 6 steps) on 16 vCPUs (AMD EPYC), summing to 15 min.", "r²SCAN+rVV10 single point (8 atoms, 98 k-points, light settings): 17 s on 4 vCPUs (Intel Xeon).", "r²SCAN+rVV10 single point with band energies, 2 runs (8 atoms, 168 k-points, spin-polarised): 70 s (bands at 35 k-points) and 78 s (bands at 132 k-points) on 16 vCPUs (AMD EPYC).", "r²SCAN+rVV10 single point with band energies (8 atoms, 48 k-points, bands at 18 k-points, spin-polarised): 6.7 min on 4 vCPUs (Intel Xeon).", "r²SCAN+rVV10+SOC single point with band energies (8 atoms, 48 k-points, bands at 18 k-points): 5.0 min on 16 vCPUs (AMD EPYC).", "Together these used 9.4 vCPU-hours."]}}